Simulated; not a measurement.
{"formula": "LiBiSe2", "space_group": "R-3m", "property": "effective masses", "method": {"name": "r²SCAN without spin–orbit coupling or phonons, as the bare bands' conductivity masses, averaged over each edge's carriers at 300 K", "program": "The DFT code and BoltzTraP2 26.3.1"}, "notes": ["A carrier's mass is the harmonic mean over directions.", "The distance to the next band is the least at one k-point, among the states within 0.1 eV of the edge.", "Spin–orbit coupling on its heavy atoms can change the masses markedly.", "Coordinates of k are in the reciprocal axes of the conventional cell.", "The remaining notes are on the crystal's structure and ground state.", "Without spin–orbit coupling, the gap in r²SCAN of a compound of Pb, Bi or Po can be far wider than the real one, as it is in PbTe and Bi₂Te₃.", "With spin–orbit coupling a gap in r²SCAN is usually too narrow, so it needn't be nearer the real one than the gap without."], "caution": "Some of these results are doubtful; see the notes after them.", "structure": {"cell": {"a": 4.119, "c": 19.864}, "sites": [["Li", "3a", 0, 0, 0], ["Bi", "3b", 0, 0, 0.5], ["Se", "6c", 0, 0, 0.2542]], "relaxed_in": "r²SCAN", "starting_structure": "a calculated one from the Alexandria database"}, "values": {"electron_mass_mₑ": 0.23, "electron_masses_by_direction_mₑ": {"in the ab plane": 0.17, "along c": 1.1}, "electron_density_of_states_mass_mₑ": 0.29, "effective_density_of_conduction_states_at_300_K_per_cm3": 4e+18, "conduction_bottom_at": "zone-boundary point k = (0, 0, 1.5)", "distance_to_the_next_conduction_band_eV": 1.01, "hole_mass_mₑ": 0.87, "hole_masses_by_direction_mₑ": {"in the ab plane": 1.2, "along c": 0.58}, "hole_density_of_states_mass_mₑ": 1.6, "effective_density_of_valence_states_at_300_K_per_cm3": 5.2e+19, "valence_top_at": "zone-boundary point k = (0, 0, 1.5)", "distance_to_the_next_valence_band_eV": 0.71}, "ground_state": {"method": "r²SCAN", "program": "dft", "energy_above_hull_meV_per_atom": 0, "magnetic_order": "none"}, "notes_on_the_results": {"notes": ["The remaining notes are on the crystal's structure and ground state.", "Learned potentials relaxed some other structures of this formula and put them higher, and DFT didn't calculate them, so one may still be lower."], "on_the_method": {"known_error": "Spin–orbit coupling takes much of this crystal's gap, so these masses can be far off, which our tests don't cover."}}, "run_times": {"this_property": ["r²SCAN single point with band energies, 7 runs (4 atoms, 108 k-points): from 3 s (bands at 1 k-point) to 8 s (bands at 258 k-points) on 4 vCPUs (AMD EPYC), summing to 43 s.", "BoltzTraP2, band interpolation and Boltzmann transport (4 atoms, 2 bands, 806 irreducible k-points): 38 s on 4 vCPUs (AMD EPYC).", "Together these used 5.4 vCPU-minutes."]}}